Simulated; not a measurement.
{"formula": "Ca2Ru2CAs2", "space_group": "C2/m", "property": "optical response and colour of a metal", "method": {"name": "r²SCAN", "program": "dft", "known_error": "In our tests on 21 metals, its reflectance near 633 nm missed the measured one by 4 percentage points in the median, but by 19 to 28 in copper, TiN and AuAl₂, and in an earlier test by 38 in VN."}, "notes": ["The spectrum is that of independent particles, without local fields or spin–orbit coupling. The free electrons' damping isn't calculated, but taken as 0.1 eV. The transitions between bands are smeared by 0.1 eV, and their lifetimes, which would smooth peaks and dips, are left out.", "A reflectance is a flat surface's at normal incidence, and the colour is that of its mirror reflection in daylight. They and ε are means over polarisations. The film is free-standing and has that mean ε, and the sunlight is AM1.5G. The sphere is far smaller than the wavelength, and a value for a range is a mean over photon energy.", "The lowest plasmon is taken as the first energy at which ε₁ rises through zero with an ε₂ under 2, or under 5 if that zero is sharp. The strongest peak of energy loss can lie far higher. Over 8 eV ε₁ often grazes zero, so the plasmon can be many eV wide, and another zero could have counted. Its energy hasn't been tested against measurement."], "values": {"unscreened_plasma_energy_of_free_electrons_eV": 3.51, "least_unscreened_plasma_energy_over_polarisations_eV": 1.95, "polarisation_of_plasmon_and_onset": "in the direction in which the crystal conducts best", "lowest_plasmon_eV": 13.0, "interband_onset_eV": null, "reflectance_percent": {"450 nm": 44, "550 nm": 42, "633 nm": 42, "650 nm": 42}, "permittivity_at_633_nm": {"ε1": 5.5, "ε2": 15}, "interband_ε2": {"0.5 eV": 25, "0.75 eV": 18, "1 eV": 14, "1.25 eV": 16, "1.5 eV": 12, "2 eV": 15, "3 eV": 9.6, "5 eV": 7.2}, "colour_CIELAB": {"L*": 71, "a*": 0, "b*": -2, "C*": 2}, "sunlight_absorbed_by_an_opaque_piece_percent": 53, "daylight_through_a_10_nm_film_percent": 31, "width_of_hyperbolic_range_eV": 0.0, "absorption_of_a_small_sphere_in_water_um2_per_um3": {"400 to 700 nm": 16, "700 to 1350 nm": 7.5}, "mean_interband_ε2_from_800_to_2500_nm": 16}, "structure": {"cell": {"a": 11.187, "b": 4.013, "c": 6.941, "beta": 124.53}, "sites": [["Ca", "4i", 0.4403, 0, 0.7006], ["Ru", "4i", 0.1863, 0, 0.0715], ["C", "2a", 0, 0, 0], ["As", "4i", 0.1766, 0, 0.7107]], "relaxed_in": "r²SCAN", "starting_structure": "a calculated one from the Alexandria database"}, "ground_state": {"method": "r²SCAN", "program": "dft", "energy_above_hull_meV_per_atom": 44, "magnetic_order": "none"}, "notes_on_the_results": {"notes": ["The free electrons' plasma energy is 3.51 eV (4.5 along b, 3.6 perpendicular to the bc plane and 2.0 along c). The plasmon is given for light polarised in the direction in which the crystal conducts best. That polarisation's ε₁ first rises through zero at 1.95 eV, but with an ε₂ of 8.9 that is too damped to count as a plasmon. The lowest zero that is sharp, or has little loss, is the plasmon at 13.00 eV.", "For light polarised in the direction in which the crystal conducts best, the ε₂ of the transitions between bands is already over 1 at 0.3 eV, the lowest energy that is looked at, so no onset is given. A clear window, in which it stays under 1 just above the plasmon, is looked for only where the plasmon lies under 5 eV.", "At 633 nm, by axis, ε is 0.08 + 8.9i along b, 5.7 + 13i at 5° from c and 11 + 22i nearly perpendicular to the bc plane. Depending on the polarisation, the reflectance runs from 30 to 56%, a contrast of 26 points.", "The absorption of a small sphere of it in water has no strong, clear peak between 0.5 and 5 eV, but rises to 62 μm² per μm³ by 5 eV. The sphere's plasmon needs ε₁ near −3.5 and a small ε₂.", "From 3.61 eV to 7.52 eV, ε₁ is negative for one polarisation and positive for another, and that is the widest of several such stretches. But to count as hyperbolic it has to be larger in size than ε₂ in both, and no such range is 0.05 eV wide. Within that stretch it comes nearest at 4.15 eV, where ε is −6.2 + 9.7i at 12° from a and 7.2 + 11i at 23° from c."]}, "run_times": {"this_property": ["r²SCAN single point with independent-particle optics (7 atoms, 480 k-points, 240-point k-mesh for the optics, 102 bands, k·p interpolation between the k-points): 1.8 min on 4 vCPUs (AMD EPYC)."]}}